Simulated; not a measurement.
{"series": "One layer on PtSSe (S–Pt–Se from the bottom), antiparallel, on a common lattice", "what_changes": "the upper layer", "about": "These values are gathered from the members' own records, and the series may have further members that aren't given here. A pair of members is compared in the methods that have both. The methods disagree on it if two put it in opposite orders, each by more than any stated margin, and it's otherwise too close to tell if one is within that margin. Signs are counted likewise. A percentage is null where the mean size is within the margin. Agreement between methods doesn't show that they're right.", "quantities": [{"quantity": "the size of the change in the potential's step between the two hollow stackings, in mV", "methods_and_checks": ["Plane-wave PAW DFT in VASP, for free-standing layers with static nuclei, each in its method's own structure. Any values in HSE06 or the RPA are instead single points on the r²SCAN+rVV10 structures. Each layer's type of structure is assumed, and it may never have been made in that form. r²SCAN+rVV10's steps are 10% off measured ones in bilayers and 20% in thicker stacks, for BN and dichalcogenides. It puts MoS₂'s above those of WS₂, MoSe₂ and WSe₂, where the one study of all four puts it lowest. Barriers, binding energies and gaps weren't checked against measurements, and the one wall's width that was is 51% too large. "], "members": [{"member": "PtSSe (Se–Pt–S from the bottom)", "r²SCAN+rVV10": 150.6, "LDA": 222.3, "HSE06-D3(BJ)": 154.1}, {"member": "PtSSe (S–Pt–Se from the bottom)", "r²SCAN+rVV10": 179.7, "LDA": 245.7, "HSE06-D3(BJ)": 184.4}], "agreement": {"margin": 1.0, "all methods": {"on_each_member's_sign": {"agree": 2, "disagree": 0}, "on_each_pair's_order": {"agree": 1, "disagree": 0}}, "LDA against r²SCAN+rVV10": {"on_each_member's_sign": {"agree": 2, "disagree": 0}, "on_each_pair's_order": {"agree": 1, "disagree": 0}, "mean_difference": 68.9, "mean_absolute_difference_as_percent_of_the_mean_size": 41.7, "mean_absolute_difference_in_changes_between_members_as_percent_of_their_mean_size": 19.6}, "HSE06-D3(BJ) against r²SCAN+rVV10": {"on_each_member's_sign": {"agree": 2, "disagree": 0}, "on_each_pair's_order": {"agree": 1, "disagree": 0}, "mean_difference": 4.1, "mean_absolute_difference_as_percent_of_the_mean_size": 2.5, "mean_absolute_difference_in_changes_between_members_as_percent_of_their_mean_size": 4.1}}}, {"quantity": "the barrier to sliding out of the lower hollow, in meV per cell"}, {"quantity": "the binding energy, in meV/Å²"}, {"quantity": "the spacing in the lower hollow, in Å", "methods_and_checks": ["Plane-wave PAW DFT in VASP, for free-standing layers with static nuclei, each in its method's own structure. Any values in HSE06 or the RPA are instead single points on the r²SCAN+rVV10 structures. Each layer's type of structure is assumed, and it may never have been made in that form. r²SCAN+rVV10's steps are 10% off measured ones in bilayers and 20% in thicker stacks, for BN and dichalcogenides. It puts MoS₂'s above those of WS₂, MoSe₂ and WSe₂, where the one study of all four puts it lowest. Barriers, binding energies and gaps weren't checked against measurements, and the one wall's width that was is 51% too large. "], "members": [{"member": "PtSSe (Se–Pt–S from the bottom)", "r²SCAN+rVV10": 3.096, "LDA": 2.772}, {"member": "PtSSe (S–Pt–Se from the bottom)", "r²SCAN+rVV10": 2.919, "LDA": 2.61}], "agreement": {"margin": 0.005, "all methods": {"on_each_member's_sign": {"agree": 2, "disagree": 0}, "on_each_pair's_order": {"agree": 1, "disagree": 0}}, "LDA against r²SCAN+rVV10": {"on_each_member's_sign": {"agree": 2, "disagree": 0}, "on_each_pair's_order": {"agree": 1, "disagree": 0}, "mean_difference": -0.317, "mean_absolute_difference_as_percent_of_the_mean_size": 10.5, "mean_absolute_difference_in_changes_between_members_as_percent_of_their_mean_size": 8.5}}}, {"quantity": "the gap in the hollow that is lower in r²SCAN+rVV10, in eV", "methods_and_checks": ["Plane-wave PAW DFT in VASP, for free-standing layers with static nuclei, each in its method's own structure. Any values in HSE06 or the RPA are instead single points on the r²SCAN+rVV10 structures. Each layer's type of structure is assumed, and it may never have been made in that form. r²SCAN+rVV10's steps are 10% off measured ones in bilayers and 20% in thicker stacks, for BN and dichalcogenides. It puts MoS₂'s above those of WS₂, MoSe₂ and WSe₂, where the one study of all four puts it lowest. Barriers, binding energies and gaps weren't checked against measurements, and the one wall's width that was is 51% too large. "], "members": [{"member": "PtSSe (Se–Pt–S from the bottom)", "r²SCAN+rVV10": 1.286, "LDA": 0.81, "HSE06": 1.728}, {"member": "PtSSe (S–Pt–Se from the bottom)", "r²SCAN+rVV10": 1.011, "LDA": 0.618, "HSE06": 1.437}], "agreement": {"margin": 0.02, "all methods": {"on_each_member's_sign": {"agree": 2, "disagree": 0}, "on_each_pair's_order": {"agree": 1, "disagree": 0}}, "LDA against r²SCAN+rVV10": {"on_each_member's_sign": {"agree": 2, "disagree": 0}, "on_each_pair's_order": {"agree": 1, "disagree": 0}, "mean_difference": -0.434, "mean_absolute_difference_as_percent_of_the_mean_size": 37.8, "mean_absolute_difference_in_changes_between_members_as_percent_of_their_mean_size": 30.2}, "HSE06 against r²SCAN+rVV10": {"on_each_member's_sign": {"agree": 2, "disagree": 0}, "on_each_pair's_order": {"agree": 1, "disagree": 0}, "mean_difference": 0.434, "mean_absolute_difference_as_percent_of_the_mean_size": 37.8, "mean_absolute_difference_in_changes_between_members_as_percent_of_their_mean_size": 5.8}}}]}